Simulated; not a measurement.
{"formula": "CaScRh", "space_group": "P4/nmm", "property": "optical response and colour of a metal", "method": {"name": "r²SCAN", "program": "dft", "known_error": "In our tests on 21 metals, its reflectance near 633 nm missed the measured one by 4 percentage points in the median, but by 19 to 28 in copper, TiN and AuAl₂, and in an earlier test by 38 in VN."}, "notes": ["The spectrum is that of independent particles, without local fields or spin–orbit coupling. The free electrons' damping isn't calculated, but taken as 0.1 eV. The transitions between bands are smeared by 0.1 eV, and their lifetimes, which would smooth peaks and dips, are left out.", "A reflectance is a flat surface's at normal incidence, and the colour is that of its mirror reflection in daylight. They and ε are means over polarisations. The film is free-standing and has that mean ε, and the sunlight is AM1.5G. The sphere is far smaller than the wavelength, and a value for a range is a mean over photon energy. The dip is the lowest clear local minimum from 390 to 750 nm, and its place is only rough.", "The lowest plasmon is taken as the first energy at which ε₁ rises through zero with an ε₂ under 2, or under 5 if that zero is sharp. The strongest peak of energy loss can lie far higher. Over 8 eV ε₁ often grazes zero, so the plasmon can be many eV wide, and another zero could have counted. Its energy hasn't been tested against measurement."], "structure": {"origin_choice": 2, "cell": {"a": 4.387, "c": 7.37}, "sites": [["Ca", "2c", 0.25, 0.25, 0.3627], ["Sc", "2a", 0.75, 0.25, 0], ["Rh", "2c", 0.25, 0.25, 0.7926]], "relaxed_in": "r²SCAN", "starting_structure": "a calculated one from the Alexandria database"}, "values": {"unscreened_plasma_energy_of_free_electrons_eV": 2.63, "least_unscreened_plasma_energy_over_polarisations_eV": 2.47, "polarisation_of_plasmon_and_onset": "none, as they are those of the mean ε", "lowest_plasmon_eV": 10.25, "interband_onset_eV": null, "reflectance_percent": {"450 nm": 45, "550 nm": 38, "633 nm": 51, "650 nm": 55}, "permittivity_at_633_nm": {"ε1": -3.6, "ε2": 9.2}, "dip_in_reflectance": {"wavelength_nm": 570, "reflectance_percent": 35}, "interband_ε2": {"0.5 eV": 43, "0.75 eV": 33, "1 eV": 43, "1.25 eV": 39, "1.5 eV": 21, "2 eV": 8.4, "3 eV": 13, "5 eV": 5.3}, "plasmonic_quality_−ε1/ε2_at_633_nm": 0.39, "colour_CIELAB": {"L*": 69, "a*": 8, "b*": -6, "C*": 10}, "sunlight_absorbed_by_an_opaque_piece_percent": 45, "daylight_through_a_10_nm_film_percent": 42, "width_of_hyperbolic_range_eV": 0.0, "absorption_of_a_small_sphere_in_water_um2_per_um3": {"400 to 700 nm": 20, "700 to 1350 nm": 5.6}, "mean_interband_ε2_from_800_to_2500_nm": 36}, "ground_state": {"method": "r²SCAN", "program": "dft", "energy_above_hull_meV_per_atom": 115, "magnetic_order": "none"}, "notes_on_the_results": {"notes": ["The free electrons' plasma energy is 2.63 eV (2.7 across c and 2.5 along c). The mean ε₁ first rises through zero at 0.36 eV, but with an ε₂ of 51 that is too damped to count as a plasmon. The lowest zero that is sharp, or has little loss, is the plasmon at 10.25 eV.", "Up to 8 eV, the mean ε₂ of the transitions between bands has local peaks of 43 at 0.5 eV, 44 at 1.1 eV and 13 at 2.7 eV. It is already over 1 at 0.3 eV, the lowest energy that is looked at, so no onset is given. A clear window, in which it stays under 1 just above the plasmon, is looked for only where the plasmon lies under 5 eV.", "Between 0.5 and 5 eV, a small sphere of it in water absorbs with its most prominent peak at 2.03 eV, where its cross-section for each volume is 25 μm² per μm³ and ε is −1.4 + 7.3i for the polarisation that absorbs most. By 5 eV that cross-section has risen further, to 102. The sphere's plasmon needs ε₁ near −3.5 and a small ε₂.", "From 2.73 eV to 3.07 eV, ε₁ is negative for one polarisation and positive for another, and that is the widest of several such stretches. But to count as hyperbolic it has to be larger in size than ε₂ in both, and no such range is 0.05 eV wide. Within that stretch it comes nearest at 3.00 eV, where ε is −1.8 + 12i across c and 2.5 + 15i along c."]}, "run_times": {"this_property": ["r²SCAN single point with independent-particle optics (6 atoms, 392 k-points, 196-point k-mesh for the optics, 110 bands, k·p interpolation between the k-points): 40 s on 4 vCPUs (AMD EPYC)."]}}